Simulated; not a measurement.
{"material": "amorphous Al₂O₃ on InP", "family": "amorphous insulators on silicon, germanium and other cubic channels", "design": {"channel": "InP", "host": "Al", "guest": null, "share": 0.4, "nitrogen": 0}, "what": "band alignment of amorphous Al₂O₃ and InP(001), as the mean of 10 stacks", "method": "A stack is periodic, with two abrupt interfaces on InP(001), and has no native oxide, interlayer or hydrogen. No fixed charge is added. Both of the channel's faces end in In. The insulator has just enough extra anions to take the electrons of the faces' cut bonds. The insulator was melted and quenched between the faces by the learned potential PET-MAD, with every mass set to 25 u, under restraints that keep the channel whole, its back bonds free of anions, the anions apart and the film unpolarised. Then r²SCAN relaxed it for up to about eight steps at one k-point, with the channel's inner planes held, and lined up the two sides by the potentials at their atoms. The insulator's edges are medians over 6 cells of the glass alone, which PET-MAD quenched and r²SCAN relaxed. They are from PBE0 with 1/ε∞ of exact exchange, in one snapshot of PET-MAD's zero-point and 300 K vibrations. The channel's edges are HSE06's at r²SCAN's lattice, with the valence edge raised as spin–orbit coupling raises r²SCAN's. The code is our DFT code, but for the channel's lattice and spin–orbit shift and the glass's ε∞, which are VASP's. VASP is version 6.6.1, in our patched build r9 for the channel, and our patched build r10 for the permittivity. Stacks and cells of the glass are tested by their structures, with limits of our own, and those that fail are left out of the means. A stack fails if no chain of bonds leads through its insulator, if it holds a molecule of N₂, or if it partly crystallised. A cell of the glass fails for either of the last two reasons, and also counts as partly crystallised if neighbouring cations' bond-order vectors q₆ overlap by over 0.5 on average. One with a bond between two anions is also run in r²SCAN on 2×2×2 k-points, and fails unless it has a gap of at least 0.5 eV there. Any that fail several tests are counted under only one. The method's own check against measurements was made without these tests. PET-MAD gives forces in two ways, as the gradient of its energy and by a quicker direct prediction, which needn't agree with it. The glass alone was quenched with the gradient. The stacks, and the glasses in the method's own check against measurements, were quenched with the direct forces. On average, the middles of the stacks' films are 90% as dense as the glass. The optical permittivity is from r²SCAN in VASP.", "check_against_measurements": {"summary": "This method failed its check, against internal photoemission from one group on 12 channels and photoemission from seven groups on silicon. Between channels, a change in the insulator's conduction edge over the channel's valence edge was 0.68 eV off (root mean square), where 0.5 was allowed and predicting no change gives 0.70. A change of insulator was 0.69 eV off for electrons, against 0.64, and 0.87 for holes, against 0.92. Without silica, both were about twice as far off as predicting no change. Against internal photoemission, the conduction edges of insulators other than silica lay 0.5 eV too low on silicon, on average, and 0.5 eV too high on germanium. Barriers for holes were 0.7 eV too high on average, and Al₂O₃'s and HfO₂'s on silicon 0.9 to 2.3 eV too high. Nine of the alloy channels weren't compared, SiGe among them. The channel's gap, which the barrier for electrons subtracts, is unchecked, as are the density, the permittivity and the bonds.", "properties": {}}, "caveats": ["The potential feels no long-range field, and it sets where the ions near the interface end up, and so the interface's dipole. Melting eight pairs again in r²SCAN moved their mean barriers by up to 0.7 eV, and the standard errors leave that out.", "A stack has a gap if r²SCAN gives it over 0.3 eV at its one k-point. The others are averaged in, and the mean is unsound if they are the majority.", "By our own rule, a cell is partly crystallised if its cations' strongest Bragg peak is over half a perfect crystal's. Glassy ones have 0.15 to 0.4 of it, and some lie between.", "The hybrid's gaps of these glasses can miss those of real films by about 2 eV either way. Silica's is 9.9 eV against a measured 8.9 (Afanas'ev and Stesmans, 2000)."], "against_photoemission": "In this design's mean, the insulator's conduction edge over the channel's valence edge is 0.12 eV above one group's measured value, and the barrier for holes is 0.85 eV above what follows from that group's gap of the insulator.", "percent_of_stacks_with_a_gap": 100.0, "channel_gap_ev": 1.329, "values": {"electron_barrier_ev": 2.843, "hole_barrier_ev": 2.845, "insulator_gap_ev": 7.017, "density_g_cm3": 3.015, "optical_permittivity": 2.713}, "standard_errors_of_sampling": {"electron_barrier_ev": 0.092, "hole_barrier_ev": 0.121, "insulator_gap_ev": 0.082, "density_g_cm3": 0.067, "optical_permittivity": 0.039}, "standard_deviation_between_stacks_ev": 0.29, "with_the_glass_edges_from": {"r2scan": {"electron_barrier_ev": 2.049, "hole_barrier_ev": 0.945}, "hse06": {"electron_barrier_ev": 2.26, "hole_barrier_ev": 1.801}, "dielectric_dependent_pbe0_at_rest": {"electron_barrier_ev": 2.99, "hole_barrier_ev": 3.035}}, "tests_of_the_structures": {"stacks": {"calculated": 10, "passed": 10}, "cells_of_the_glass": {"calculated": 6, "passed": 6}}, "definitions": "The barrier for holes is the channel's valence edge less the insulator's, and that for electrons is the insulator's conduction edge less the channel's. By our own rule, the glass's valence edge passes over one filled level for every 20 anions, which in oxides usually puts it 0.2 to 0.7 eV under the highest, and with nitrogen can put it further. Its conduction edge passes over up to as many empty levels that are spread over fewer than ten atoms.", "run_times": ["r²SCAN and HSE06 on the channel's crystal in our DFT code (8 atoms): 28 s on 16 vCPUs (AMD EPYC).", "melt and quench of the insulator on the channel with PET-MAD, 10 runs (270 atoms): 1,100 to 2,019 s each on 16 vCPUs (AMD EPYC, Intel Xeon).", "r²SCAN relaxation of the stack in our DFT code, 10 runs (270 atoms): 130 to 333 s each on 16 vCPUs (AMD EPYC, Intel Xeon).", "melt, quench and vibrations of the glass with PET-MAD, on its energy's gradient, 6 runs (125 atoms): 4,815 to 4,886 s each on 4 vCPUs (AMD EPYC).", "r²SCAN relaxation of the glass in our DFT code, 6 runs (125 atoms): 53 to 286 s each on 16 vCPUs (AMD EPYC).", "levels of the glass in our DFT code, once with HSE06 and twice with dielectric-dependent PBE0, 6 runs (125 atoms): 140 to 307 s each on 16 vCPUs (AMD EPYC, Intel Xeon)."]}